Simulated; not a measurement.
{"formula": "In3AlSb4", "space_group": "P-43m", "property": "core-level shift in X-ray photoemission", "of": {"line": "Al 2p", "reference": "aluminium, in space group 225"}, "method": {"name": "r²SCAN without spin–orbit coupling, with a core electron taken out of one atom in a supercell of 32 atoms, and the valence electrons relaxed (ΔSCF). Our own script subtracts the reference crystal's result", "program": "VASP 6.6.1, with our DFT code and pydefect 0.10.1 for a charged supercell's images", "known_error": "In our tests on 31 lines of mostly covalent crystals with a gap and no oxygen or halogen, it missed the measured shifts by 0.3 eV on average, usually too high, and by about 0.9 in diamond, AlN and ZnS, while in ionic oxides most shifts were about 1 eV too high."}, "notes": ["The hole leaves the supercell charged. The screening part includes a correction of +0.15 eV for its periodic images, with the electrons' permittivity of 13.3 that our DFT code gives in r²SCAN.", "Counted from the valence band's top, as the known error's measurements of such crystals are too, a shift tells as much of that top as of the atom's charge. Counted from the Fermi level, as most spectra are, the line would lie higher by up to that top's real distance from the conduction band. The top is r²SCAN's, whose error differs between kinds of state, so a small shift between two crystals with unlike tops may be the functional's.", "If the valence band's top is mainly of the p states of Sb, spin–orbit coupling would raise it, and the shift with it, by tenths of an eV.", "A positive shift is a higher binding energy than the reference's. The initial-state part is from the level's depth in the ground state, and the screening part is positive where the hole is screened less well than in the reference. Satellites, vibrations and surfaces are left out.", "The level's depth is from the crystal's own cell, and the screening part from two runs of the supercell with the same settings, with the hole and without. There the hole's atom is a species of its own, and the others may have softer PAW files.", "The reference was calculated at its measured structure.", "The remaining notes are on the crystal's structure and ground state.", "Without spin–orbit coupling, a narrow gap in r²SCAN+rVV10 of a compound of Sb, Te, Hg or Tl can be too wide as well as too narrow.", "With spin–orbit coupling a gap in r²SCAN+rVV10 is usually too narrow, so it needn't be nearer the real one than the gap without."], "values": {"binding_energy_from_the_valence_band_top_eV": 73.07, "binding_energy_shift_eV": 0.37, "initial_state_part_eV": 0.06, "screening_part_eV": 0.31, "counted_from": "the valence band's top", "reference_counted_from": "the Fermi level"}, "structure": {"cell": {"a": 6.427}, "sites": [["In", "3c", 0, 0.5, 0.5], ["Al", "1a", 0, 0, 0], ["Sb", "4e", 0.2415, 0.2415, 0.2415]], "relaxed_in": "r²SCAN+rVV10", "starting_structure": "an ordered model of a disordered alloy, made by putting other elements into a structure from the Materials Project or the Crystallography Open Database and relaxing it with the learned potential PET-OMat"}, "ground_state": {"method": "r²SCAN+rVV10", "program": "our DFT code", "energy_above_hull_meV_per_atom": 6, "magnetic_order": "none"}, "notes_on_the_results": {"notes": ["The remaining notes are on the crystal's structure and ground state.", "Another structure of this formula, one built by analogy with a form of In₃GaSb₄, in space group I-42m, lies 5 meV per atom below the crystal."]}, "run_times": {"this_property": ["Our DFT code, r²SCAN DFPT permittivity and Born charges with their ground state (8 atoms, 128 k-points, further k-points of its own for the field's response): 32 s on 16 vCPUs (AMD EPYC).", "pydefect, image-charge correction: 2 s on 4 vCPUs (AMD EPYC).", "Its runs, timed or not, include those on its reference."]}}